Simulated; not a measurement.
{"formula": "C12H10N4O3", "space_group": "P-1", "property": "effective masses", "method": {"name": "r²SCAN+rVV10 without spin–orbit coupling or phonons, as the bare bands' conductivity masses, averaged over each edge's carriers at 300 K", "program": "The DFT code and BoltzTraP2 26.3.1"}, "notes": ["A carrier's mass is the harmonic mean over directions.", "The distance to the next band is the least at one k-point, among the states within 0.1 eV of the edge.", "Values are capped at 50 mₑ. A heavier mass is only rough, and the interpolation's noise can make it far too light.", "Coordinates of k are in the reciprocal axes of the conventional cell."], "caution": "Some of these results are doubtful; see the notes after them.", "values": {"electron_mass_mₑ": 4.1, "electron_masses_by_direction_mₑ": {"at 5° from [110]": 2.2, "at 16° from [1−10]": 4.5, "at 5° from the normal to the ab plane": 22}, "electron_density_of_states_mass_mₑ": 3.9, "effective_density_of_conduction_states_at_300_K_per_cm3": 1.9e+20, "conduction_bottom_at": "zone-boundary point k = (0.5, 0.5, 0)", "distance_to_the_next_conduction_band_eV": 0.25, "hole_mass_mₑ": 5.7, "hole_masses_by_direction_mₑ": {"at 5° from [1−11]": 3.4, "at 14° from a": 4.4, "at 27° from [1−1−1]": "over 50"}, "hole_density_of_states_mass_mₑ": 7.5, "effective_density_of_valence_states_at_300_K_per_cm3": 5.1e+20, "valence_top_at": "zone-boundary point k = (0, 0, 0.5)", "distance_to_the_next_valence_band_eV": 0.11}, "structure": {"cell": {"a": 6.68, "b": 7.893, "c": 11.266, "alpha": 80.47, "beta": 87.14, "gamma": 67.51}, "sites": [["C", "2i", 0.1469, 0.3146, 0.3843], ["C", "2i", 0.1741, 0.0389, 0.6893], ["C", "2i", 0.2062, 0.0668, 0.5647], ["C", "2i", 0.2312, 0.8586, 0.7478], ["C", "2i", 0.2514, 0.2267, 0.1861], ["C", "2i", 0.2552, 0.1002, 0.1096], ["C", "2i", 0.254, 0.1462, 0.9846], ["C", "2i", 0.2591, 0.3965, 0.1295], ["C", "2i", 0.2587, 0.3149, 0.9317], ["C", "2i", 0.2653, 0.4378, 0.0057], ["C", "2i", 0.3165, 0.7114, 0.6825], ["C", "2i", 0.3405, 0.7539, 0.5599], ["H", "2i", 0.0708, 0.3502, 0.556], ["H", "2i", 0.1025, 0.1575, 0.736], ["H", "2i", 0.2089, 0.8322, 0.8442], ["H", "2i", 0.2542, 0.044, 0.9317], ["H", "2i", 0.2575, 0.4972, 0.184], ["H", "2i", 0.257, 0.3498, 0.8346], ["H", "2i", 0.2726, 0.5704, 0.9671], ["H", "2i", 0.2816, 0.0493, 0.351], ["H", "2i", 0.3641, 0.5681, 0.7251], ["H", "2i", 0.4034, 0.6464, 0.5035], ["O", "2i", 0.0648, 0.484, 0.3498], ["O", "2i", 0.2029, 0.8342, 0.0901], ["O", "2i", 0.3449, 0.8417, 0.2568], ["N", "2i", 0.1464, 0.2472, 0.5048], ["N", "2i", 0.2383, 0.1857, 0.3097], ["N", "2i", 0.2668, 0.9145, 0.1554], ["N", "2i", 0.2882, 0.9274, 0.5019]], "relaxed_in": "r²SCAN+rVV10", "starting_structure": "a measured one from the Crystallography Open Database"}, "ground_state": {"method": "r²SCAN+rVV10", "program": "dft", "energy_above_hull_meV_per_atom": 306, "magnetic_order": "none"}, "notes_on_the_results": {"notes": ["Holes, whose edge lies at the zone-boundary point k = (0, 0, 0.5): 3.37 mₑ at 5° from [1−11], 4.44 at 14° from a and 510 at 27° from [1−1−1], with a harmonic mean of 5.73. Their density-of-states mass, with all bands and valleys, is 7.46 mₑ. At the edge's own wavevector, the next band lies 0.39 eV lower. Among the states within 0.1 eV of the edge, that vertical distance falls to about 0.11 eV.", "HSE06 puts the valence top at zone-boundary point k = (0, 0.5, 0), so the holes' masses may differ from these.", "The remaining notes are on the crystal's structure and ground state.", "In our tests on crystals of molecules, so narrow a gap in r²SCAN+rVV10 was typically 25 to 40% narrower than HSE06's, which may itself be too narrow."], "on_the_method": {"known_error": "We have no test on crystals of molecules or on bands as narrow as its electrons' and holes', whose masses depend strongly on the functional, and whose real carriers often hop as small polarons."}}, "run_times": {"this_property": ["r²SCAN+rVV10 single point with band energies, 6 runs (58 atoms, 18 k-points): from 5 s (bands at 1 k-point) to 1.7 min (bands at 320 k-points) on 16 vCPUs, summing to 4.0 min.", "BoltzTraP2, band interpolation and Boltzmann transport (58 atoms, 5 bands, 355 irreducible k-points): 6 s on 4 vCPUs (AMD EPYC).", "Together these used 65 vCPU-minutes."]}}